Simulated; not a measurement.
{"formula": "Y4Ni3C5", "space_group": "C2/m", "property": "plasma frequency and Fermi velocity", "method": {"name": "r²SCAN", "program": "The DFT code and BoltzTraP2 26.3.1", "known_error": "In our tests on 28 metals, its plasma frequencies missed the measured ones by 13% in the median and were mostly too high, most of all in the magnets Fe and FeSn, at 1.7 and 2.6 times the measured."}, "notes": ["BoltzTraP2 interpolated the bands from 884 irreducible k-points. The sums over the Fermi surface are at 300 K, without spin–orbit coupling. The plasma frequency is Drude's, unscreened. All electrons are taken to have one mean free path λ, which isn't calculated. Correlations that make electrons heavier are left out."], "structure": {"cell": {"a": 11.337, "b": 3.668, "c": 9.235, "beta": 114.14}, "sites": [["Y", "4i", 0.1053, 0, 0.4086], ["Y", "4i", 0.2588, 0, 0.8305], ["Ni", "2a", 0, 0, 0], ["Ni", "4i", 0.4499, 0, 0.1646], ["C", "2b", 0, 0.5, 0], ["C", "4i", 0.3014, 0, 0.3805], ["C", "4i", 0.3961, 0, 0.3269]], "relaxed_in": "r²SCAN", "starting_structure": "a calculated one from the Alexandria database"}, "values": {"plasma_frequency_eV": 2.26, "rms_fermi_velocity_1e5_m_per_s": 2.52, "resistivity_times_mean_free_path_1e-16_ohm_m2": 26.2, "lowest_plasma_frequency_eV": 1.6, "highest_plasma_frequency_eV": 2.84, "resistivity_times_mean_free_path_along_best_axis_1e-16_ohm_m2": 18.6, "resistivity_times_mean_free_path_along_worst_axis_1e-16_ohm_m2": 43.1}, "ground_state": {"method": "r²SCAN", "program": "dft", "energy_above_hull_meV_per_atom": 48, "magnetic_order": "none"}, "notes_on_the_results": {"notes": ["The plasma frequency is 2.84 eV at 17° from c, 2.18 along b and 1.60 at 17° from the normal to the bc plane, with a root mean square of 2.26. On their own k-mesh, these sums have 0.45 states per eV and atom at the Fermi level.", "The resistivity times λ is 18.6 × 10⁻¹⁶ Ω m² at 16° from c, 26.7 along b and 43.1 at 16° from the normal to the bc plane, with a harmonic mean of 26.2."]}, "run_times": {"this_property": ["r²SCAN single point with band energies, 5 runs (12 atoms, 288 k-points): from 12 s (bands at 125 k-points) to 26 s (bands at 884 k-points) on 16 vCPUs (AMD EPYC), summing to 85 s.", "BoltzTraP2, band interpolation and Boltzmann transport, 3 runs (12 atoms, 4 bands): from 3 s (352 irreducible k-points) to 6 s (884 irreducible k-points) on 4 vCPUs (AMD EPYC), summing to 13 s.", "Together these used 24 vCPU-minutes."]}}